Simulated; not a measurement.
{"defect": "P in place of Si", "passivant": "H", "place": "5.8 Å into the 4H-SiC from interface 1, the Si face, (0001), of 4H-SiC under nitrided SiO₂", "stack": "nitrided SiO₂ on the polar faces of 4H-SiC", "series": ["H beside P on the Si site of 4H-SiC in a stack of nitrided SiO₂ on the polar faces of 4H-SiC, by its depth at interface 1, the Si face, (0001), of 4H-SiC under nitrided SiO₂"], "model": "The clean cell has 283 atoms and is 11.1 × 11.1 Å in the plane. It repeats 15 Å of 4H-SiC and 12 Å of amorphous SiO₂, with no vacuum. In the plane the 4H-SiC has r²SCAN's lattice constant (a = 3.078 Å). The film is one small, fully bonded network of about 2.3 g/cm³, which stands in for the glass. It has five N atoms near interface 1, but its band edges and permittivity are taken as the pure oxide's. Interface 1 has six Si–O and five Si–N bonds to the film, with one C adatom on three Si. Interface 2 has three C–Si and three C–O bonds to the film, with eight threefold N atoms in place of C. The cell is one of 48 networks that were annealed by switching bonds under a model of springs, with three H atoms on chosen sorts of site. The learned potential PET-MAD relaxed the lowest, and r²SCAN chose among eight for a low energy, a clean gap, a small field in the channel and a usual density. The cell was aged until 47 anneals and pushes with PET-MAD proposed nothing that r²SCAN put 0.01 eV lower. r²SCAN then relaxed its atoms and its period. A real interface has many local structures, and this is only one.", "method": "Plane-wave PAW DFT in our DFT code, with waves that fade out about a cutoff of 510 eV and end at 561, the one k-point (¼, ¼, ¼) and 0.01 eV of Gaussian smearing. The meta-GGA r²SCAN and the screened hybrid HSE06 each relaxed all the atoms, at a fixed lattice. The learned potential PET-MAD, which knows no charge, relaxed 50 starts of the bare defect and 76 with the passivant, and proposed their forms. Rough neutral single points, and then the relaxed states' orbitals, suggested which charges could be stable with the Fermi level between about -0.3 and 3.4 eV on HSE06's scale below. No charge past ±4 was tried, nor past ±2 in a cell that differs from the clean one only by an O atom or an added H. r²SCAN relaxed the likeliest forms, and any that were built by rule, with the charge +3, +2, +1, 0 or −1 when bare and +2, +1 or 0 with the passivant. In each charge that the bare defect or the passivated one held, it also relaxed any new form among the lowest two that another learned potential found from those forms and 32 or more distortions. For the bare and the passivated defect that search had two rounds, whose starts and forms are counted together, repeats included. The second had more and other distortions, and handed up to twice as many forms to r²SCAN. HSE06 relaxed the lowest of them, and further starts. Each charge's lowest state was then solved again with a free spin and a search for lower electronic states. A charge counts only if it stays at the defect, and its periodic images are removed by this study's own solution of Komsa and Pasquarello's model for layered dielectrics. The single points are only of the charges that HSE06 holds. So small a cell can't show a shallow level. A layer's band edges are calculated apart, in the same functional on a k-mesh, and lined up by the potential at its inner atoms. They are the bulk material's, and lack a thin layer's confinement, though a monolayer's are those of the lone sheet. A crystal's have r²SCAN's shift from spin–orbit coupling, which nothing else has, and a glass's lie in the tails of its bands. No energy has vibrations or temperature.", "known_errors": "Against 10 measured activation energies of H₂'s reaction with dangling bonds and of the H's loss, with zero-point terms, HSE06 was 0.35 eV off on average (16% of their size). That missed our marks, but beat predicting no change between like cases. The others' mean misses were: HISS 0.36 eV (17%), r²SCAN 0.39 eV (18%). At the Si and Ge of a channel, its barriers counted from H₂ in the gas were on average 0.33 eV too low (21%), and its energies to free an H atom 0.48 eV too high (18%). Some of the measured barriers count from H₂ dissolved in the oxide, which could move that first error by 0.1 eV (6%) either way. Those are all in Si, SiGe, SiC or SiO₂, and no other material's, passivant's or step's energy was checked. r²SCAN's anharmonic X–H stretches were on average 2.6% from 12 measured ones, some of them on free surfaces. That failed our check, as it did no better between like cases than predicting no change. Against 10 measured levels of dangling bonds at Si and SiC under SiO₂, HSE06 was 0.58 eV off on average (28% of the gap). That failed our check, as it did no better between like cases than predicting no change. On Si its +1/0 levels were on average 0.31 eV too low (28%), and its 0/−1 levels 0.13 eV too high (12%). On SiC those of a C adatom over a second-layer C, which may not be the measured centre, were 2.01 eV too high (62%). On the hollow site, which was tried afterwards, its +1/0 level was 0.43 eV too low (13%), and its 0/−1 level 0.92 eV too high (28%). Against 46 measured levels of main-group defects in bulk crystals, placed in the middle of such stacks' channels, HSE06 gave a value for 43, and was 0.13 eV off on average (7% of the gap). That missed our marks, but beat predicting no change between like cases. Against 24 measured levels of transition metals placed likewise, HSE06 was 0.18 eV off on average (13% of the gap). That passed our check. Against 9 measured levels in insulators, which are less surely assigned, HSE06 gave a value for 7, and was 0.54 eV off on average (8% of the insulator's calculated gap), mostly too low. That missed our marks, but beat predicting no change between like cases. Against 36 measured valence offsets at insulators, HSE06 was 0.73 eV off on average (36% of their size), mostly too low. That missed our marks, but beat predicting no change between like cases. HSE06's isotropic hyperfine couplings were a median of 22% from 9 measured ones. That missed our marks, but beat predicting no change between like cases. A 4×4 k-mesh moved r²SCAN's formation energies of seven defects by up to 0.03 eV (about 1%) in a stack on Si that is 12 Å wide, and a Si vacancy's by 0.18 eV (about 5%) in one of 11 Å. The search for forms had one round unless the method says two, and it can miss a lower one, above all in a glass. After one round, a harder search put some charge over 0.1 eV lower in r²SCAN in 18 of 70 random defects, by 0.55 eV on average (19% of those formation energies) and up to 1.3. After two, a third round did so in 8 of 50 others, by 0.47 eV on average (23% of those formation energies) and up to 1.0. A state with fewer than two unpaired electrons had our DFT code's light search for lower electronic states, and its standard one lowered none of 180 such states. In 139 defects, VASP's r²SCAN levels on the same structures differed by 0.02 eV on average (0.8% of the first layer's HSE06 gap). In 73 cases drawn at random, a wider search from another seed found a passivated form over 0.1 eV lower in r²SCAN for 21, by up to 3.44 eV (74% of its binding energy). In 69 cases, VASP's r²SCAN binding energy on the same structures differed by 0.03 eV on average (0.5%).", "notes": ["In HSE06's charge +2 the passivant isn't bonded to P284, as it is in the rest. A level between the two sorts moves the passivant, which may have a barrier.", "The lone interstitial: In HSE06's charge +1 it brings the new bonds Si106–H284 and C121–H284. In HSE06's charge −1 it brings the new bonds Si76–H284, Si81–H284, Si87–H284 and Si116–H284.", "Bare: None of the other charges that were tried gave HSE06 a deep level in that range. This cell can't show a shallow level.", "The interstitial H that some binding energies count from isn't at the named place in every charge. In HSE06 its charge −1 lies 7.1 Å into the 4H-SiC."], "conventions": "Edges, levels and orbitals count from each functional's own valence edge of 4H-SiC, where that layer comes nearest to the bare defect, though a lone interstitial inside that layer counts from the edge at its own place. A built-in field makes that edge vary with depth, which moves any energy that changes the charge. A binding energy is what it takes to remove the passivant, and a reaction energy is negative where passivation gives energy off. An energy at an edge or at mid-gap has the Fermi level there in 4H-SiC, and each defect in its lowest held charge. Atoms keep their numbers in the clean stack, added ones follow those, and z runs across the layers. Each near atom is at its periodic image nearest the defect, so a bond may cross the cell's edge. An IAO charge is an atom's charge in our DFT code's intrinsic atomic orbitals.", "band_edges_eV": {"HSE06": {"4H-SiC": {"valence": 0.0, "conduction": 3.13}, "amorphous SiO₂": {"valence": -2.49, "conduction": 4.98}}, "HISS": {"4H-SiC": {"valence": 0.0, "conduction": 3.67}, "amorphous SiO₂": {"valence": -2.87, "conduction": 5.67}}, "TASK": {"4H-SiC": {"valence": 0.0, "conduction": 2.96}, "amorphous SiO₂": {"valence": -2.31, "conduction": 6.19}}, "r²SCAN": {"4H-SiC": {"valence": 0.0, "conduction": 2.6}, "amorphous SiO₂": {"valence": -2.06, "conduction": 4.3}}, "G₀W₀ from HSE06, in the bulk crystal, on HSE06's scale, with no like correction to the defect's levels": {"known_error": "G₀W₀'s edges aren't shown to be better than the hybrids'. It has no vertex terms or vibrations, its gap of Si is 1.41 eV, or 26% over the 1.12 measured at room temperature, and a start from r²SCAN made seven crystals' gaps 6 to 15% narrower.", "4H-SiC": {"valence": -0.68, "conduction": 3.01}}}, "binding_energy_eV": {"against a free H atom": {"with both in charge +1": {"HSE06": -0.32, "HISS": -0.36, "r²SCAN": -0.16}, "at the valence edge": {"HSE06": 1.29, "HISS": 1.51, "r²SCAN": 0.95}, "at mid-gap": {"HSE06": 0.13, "HISS": -0.02, "r²SCAN": 0.31}, "at the conduction edge": {"HSE06": 1.7, "HISS": 1.81, "r²SCAN": 1.61}}, "against interstitial H, as found at one place 4.9 Å into the 4H-SiC": {"at the valence edge, where HSE06 gives that the charge +1": {"HSE06": -0.36, "r²SCAN": -0.37}, "at mid-gap, where HSE06 gives that the charge +1": {"HSE06": 0.05, "r²SCAN": 0.29}, "at the conduction edge, where HSE06 gives that the charge −1": {"HSE06": 0.48, "r²SCAN": 0.46}}}, "reaction_energy_at_mid-gap_eV": {"exchanging atoms with H₂ molecules": {"HSE06": 2.13, "HISS": 2.29, "r²SCAN": 2.03}}, "effect on the gap of 4H-SiC": {"bare, it has the charge +1 across the gap, as a fixed charge or an ionised donor; with the passivant, it has a deep level in the gap": ["HSE06", "HISS", "TASK", "r²SCAN"]}, "lowest_held_charges_as_the_Fermi_level_rises_through_that_gap": {"bare": {"HSE06": ["+1"], "HISS": ["+1"], "TASK": ["+1"], "r²SCAN": ["+1"]}, "passivated": {"HSE06": ["+2", "0"], "HISS": ["+2", "0"], "TASK": ["+2", "0"], "r²SCAN": ["+2", "0"]}}, "charge_transition_levels_eV": {"bare": "No deep level was found.", "passivated": {"+2/+1, which are never the lowest together in HSE06": {"HSE06": 1.62, "HISS": 1.87, "TASK": 1.3, "r²SCAN": 1.12}, "+2/0": {"HSE06": 1.36, "HISS": 1.69, "TASK": 1.06, "r²SCAN": 0.97}, "+1/0, which are never the lowest together in HSE06": {"HSE06": 1.11, "HISS": 1.51, "TASK": 0.82, "r²SCAN": 0.83}}}, "agreement_of_the_functionals": {"spread_of_the_binding_energy_at_mid-gap": "0.33 eV, where HSE06's binding energy is 0.13 eV", "all_give_the_reaction_with_the_elements_one_sign": true}, "bare_at_mid-gap_in_HSE06": [{"charge": "+1", "net_spin_moment_mu_B": 0, "atoms": [{"atom": "P284", "bonds_angstrom": {"C122": 1.794, "C91": 1.808, "C94": 1.809, "C92": 1.833}, "bond_angles_degrees": [108.4, 108.5, 108.9, 109.5, 109.7, 111.7], "iao_charge": 1.28}], "new_bonds_angstrom": {"C91–P284": 1.81, "C92–P284": 1.83, "C94–P284": 1.81, "C122–P284": 1.79}, "largest_move_of_a_host_atom_angstrom": {"within 5 Å": 0.07, "beyond": 0.02}, "included_correction_for_periodic_images_eV": 0.07}], "passivated_in_HSE06": [{"charge": "+2", "net_spin_moment_mu_B": 0, "atoms": [{"atom": "P284", "bonds_angstrom": {"C122": 1.791, "C91": 1.805, "C94": 1.808, "C92": 1.841}, "bond_angles_degrees": [108.5, 108.8, 109.0, 109.3, 109.5, 111.7], "iao_charge": 1.28}, {"atom": "H285", "bonds_angstrom": {"C95": 1.113, "Si80": 1.728}, "bond_angles_degrees": [98.4], "iao_charge": 0.24}], "new_bonds_angstrom": {"Si80–H285": 1.73, "C91–P284": 1.81, "C92–P284": 1.84, "C94–P284": 1.81, "C95–H285": 1.11, "C122–P284": 1.79}, "largest_move_of_a_host_atom_angstrom": {"within 5 Å": 0.25, "beyond": 0.05}, "included_correction_for_periodic_images_eV": 0.27}, {"charge": "+1", "net_spin_moment_mu_B": 1, "atoms": [{"atom": "P284", "bonds_angstrom": {"C122": 1.744, "C91": 1.764, "C94": 1.765, "H285": 1.793}, "bond_angles_degrees": [89.2, 89.4, 89.9, 118.3, 119.1, 122.6], "iao_charge": 1.01}, {"atom": "H285", "bonds_angstrom": {"C92": 1.089, "P284": 1.793}, "bond_angles_degrees": [179.1], "iao_charge": 0.12}], "new_bonds_angstrom": {"C91–P284": 1.76, "C92–H285": 1.09, "C94–P284": 1.77, "C122–P284": 1.74, "P284–H285": 1.79}, "largest_move_of_a_host_atom_angstrom": {"within 5 Å": 0.29, "beyond": 0.05}, "hirshfeld_spins": {"P284": 0.37}, "hyperfine_couplings_MHz": [{"atom": "P284", "isotope": "P-31", "isotropic": 397.7, "principal_values": [183.1, 183.5, 826.6]}, {"atom": "Si110", "isotope": "Si-29", "isotropic": -41.3, "principal_values": [-43.9, -40.6, -39.6]}, {"atom": "C92", "isotope": "C-13", "isotropic": 28.0, "principal_values": [22.0, 22.1, 39.9]}, {"atom": "Si116", "isotope": "Si-29", "isotropic": -36.5, "principal_values": [-39.1, -35.7, -34.6]}], "localised_orbitals": [{"eV": 0.32, "spin": "up", "filling": 1.0, "share_on_the_near_atoms": 0.73, "largest_shares": {"P284": 0.29, "C91": 0.07, "C94": 0.07, "C122": 0.05}}, {"eV": 1.84, "spin": "down", "filling": 0.0, "share_on_the_near_atoms": 0.75, "largest_shares": {"P284": 0.3, "H285": 0.06, "C91": 0.06, "C94": 0.05}}], "included_correction_for_periodic_images_eV": 0.06}, {"charge": "0", "net_spin_moment_mu_B": 0, "atoms": [{"atom": "P284", "bonds_angstrom": {"H285": 1.617, "C91": 1.826, "C94": 1.827, "C92": 1.855, "C122": 1.894}, "iao_charge": 1.25}, {"atom": "H285", "bonds_angstrom": {"P284": 1.617}, "iao_charge": -0.3}], "new_bonds_angstrom": {"C91–P284": 1.83, "C92–P284": 1.86, "C94–P284": 1.83, "C122–P284": 1.89, "P284–H285": 1.62}, "largest_move_of_a_host_atom_angstrom": {"within 5 Å": 0.12, "beyond": 0.02}, "localised_orbitals": [{"eV": 0.11, "spin": "both", "filling": 1.0, "share_on_the_near_atoms": 0.7, "largest_shares": {"H285": 0.24, "C92": 0.06, "C91": 0.06, "C94": 0.05}}], "included_correction_for_periodic_images_eV": 0.0, "near_atoms_angstrom": {"P284": [0.01, -0.01, 0.81], "H285": [-0.01, 0.01, -0.81], "C91": [-0.44, -1.73, 0.4], "C94": [1.71, 0.51, 0.41], "C92": [-1.29, 1.25, 0.41], "Si79": [1.66, 0.5, -1.5], "Si76": [-0.43, -1.68, -1.52], "Si77": [-1.25, 1.21, -1.51], "C122": [0.02, -0.01, 2.7], "C62": [1.29, -1.24, -2.15], "C63": [0.43, 1.77, -2.14], "C61": [-1.75, -0.49, -2.16], "Si110": [2.98, -0.74, 1.03], "Si106": [-2.15, -2.2, 1.03], "Si116": [0.85, -2.95, 1.05], "Si112": [2.12, 2.25, 1.04], "Si118": [-3.04, 0.74, 0.95], "Si108": [-0.85, 3.02, 0.98], "Si137": [-1.29, 1.25, 3.18]}}], "hydrogen's_vibrations_in_r²SCAN": {"charge": "0", "stretches_with_only_that_bond's_atoms_moving_per_cm": [{"bond": "P284–H285", "length_angstrom": 1.624, "with_H": {"harmonic": 1492, "anharmonic_fundamental": 1504}, "with_D": {"harmonic": 1072, "anharmonic_fundamental": 1079}}], "harmonic_modes_of_its_H_with_all_other_atoms_held_per_cm": [1427, 1444, 1511], "their_zero_point_energy_eV": {"H": 0.272, "D": 0.192}}, "higher_forms_with_the_passivant": {"charge +2": {"HSE06": [{"eV_higher": 0.06, "net_spin_moment_mu_B": 0, "new_bonds_angstrom": {"Si79–H285": 1.8, "C91–P284": 1.81, "C92–P284": 1.83, "C94–P284": 1.8, "C94–H285": 1.08, "C122–P284": 1.78}, "broken_bonds_angstrom": {"Si79–C94": 2.86}}], "r²SCAN": [{"eV_higher": 0.05, "net_spin_moment_mu_B": 0, "new_bonds_angstrom": {"C91–P284": 1.78, "C92–P284": 1.83, "C92–H285": 1.1, "C94–P284": 1.81, "Si108–H285": 1.7, "C122–P284": 1.8}, "broken_bonds_angstrom": {"C92–Si108": 2.64}}, {"eV_higher": 0.13, "net_spin_moment_mu_B": 0, "new_bonds_angstrom": {"C91–P284": 1.81, "C92–P284": 1.83, "C92–H285": 1.1, "C94–P284": 1.78, "Si118–H285": 1.69, "C122–P284": 1.8}, "broken_bonds_angstrom": {"C92–Si118": 2.61}}, {"eV_higher": 0.21, "net_spin_moment_mu_B": 0, "new_bonds_angstrom": {"C91–P284": 1.78, "C92–P284": 1.83, "C94–P284": 1.82, "C94–H285": 1.11, "Si112–H285": 1.7, "C122–P284": 1.8}, "broken_bonds_angstrom": {"C94–Si112": 2.49}}, {"eV_higher": 0.72, "net_spin_moment_mu_B": 0, "new_bonds_angstrom": {"C91–P284": 1.73, "C92–H285": 1.11, "C94–P284": 1.74, "C122–P284": 1.72, "P284–H285": 1.62}}]}, "charge +1": {"r²SCAN": [{"eV_higher": 0.4, "net_spin_moment_mu_B": 1, "new_bonds_angstrom": {"C91–P284": 1.78, "C92–P284": 1.81, "C92–H285": 1.09, "C94–P284": 1.81, "Si108–H285": 1.83, "C122–P284": 1.8}, "broken_bonds_angstrom": {"C92–Si108": 2.91}}, {"eV_higher": 0.49, "net_spin_moment_mu_B": 1, "new_bonds_angstrom": {"C91–P284": 1.76, "C92–P284": 1.79, "C94–H285": 1.09, "C122–P284": 1.75, "P284–H285": 1.7}}, {"eV_higher": 0.53, "net_spin_moment_mu_B": 1, "new_bonds_angstrom": {"C91–P284": 1.82, "C92–P284": 1.85, "C94–P284": 1.82, "Si112–H285": 1.8, "C122–P284": 1.81}}, {"eV_higher": 0.6, "net_spin_moment_mu_B": 1, "new_bonds_angstrom": {"C91–P284": 1.82, "C92–P284": 1.85, "C94–P284": 1.82, "C122–P284": 1.81}}, {"eV_higher": 1.32, "net_spin_moment_mu_B": 1, "new_bonds_angstrom": {"Si80–H285": 1.64, "C91–P284": 1.82, "C92–P284": 1.84, "C94–P284": 1.81, "C95–H285": 1.12, "C122–P284": 1.81}, "broken_bonds_angstrom": {"Si80–C95": 2.74}}]}, "charge 0": {"HSE06": [{"eV_higher": 0.03, "net_spin_moment_mu_B": 0, "new_bonds_angstrom": {"Si77–H285": 1.81, "C91–P284": 1.8, "C92–P284": 1.8, "C94–P284": 1.82, "Si108–H285": 1.69, "C122–P284": 1.8}}], "r²SCAN": [{"eV_higher": 0.07, "net_spin_moment_mu_B": 0, "new_bonds_angstrom": {"C91–P284": 1.93, "C92–P284": 1.85, "C94–P284": 1.83, "Si112–H285": 1.79, "C122–P284": 1.81, "P284–H285": 1.65}}, {"eV_higher": 0.29, "net_spin_moment_mu_B": 0, "new_bonds_angstrom": {"C91–P284": 1.81, "C92–H285": 1.09, "C94–P284": 1.81, "C122–P284": 1.77}}]}}, "run_times": ["r²SCAN relaxation in our DFT code, 20 runs (283 to 284 atoms): 42 to 168 s each on 16 vCPUs (AMD EPYC).", "search of the defect's forms with the learned potential PET-MAD, 6 runs (283 to 284 atoms): 344 to 948 s each on 16 vCPUs (AMD EPYC).", "r²SCAN single point with a search for lower states in our DFT code, 4 runs (283 to 284 atoms): 96 to 129 s each on 16 vCPUs (AMD EPYC).", "r²SCAN rough single points on the proposed forms in our DFT code, 16 runs (283 to 284 atoms): 29 to 129 s each on 16 vCPUs (AMD EPYC, AMD EPYC 9755, Intel Xeon, Intel Xeon 6975P-C).", "r²SCAN relaxation in our DFT code, 35 runs (283 to 284 atoms): 10 to 33 s each on one H100.", "relaxations with a learned potential, and not DFT, 15 runs (283 to 284 atoms): 7 to 22 s each on one shared H100.", "r²SCAN single point with a search for lower states in our DFT code, 6 runs (283 to 284 atoms): 11 to 14 s each on one H100.", "HSE06 relaxation in our DFT code, 6 runs (283 to 284 atoms): 188 to 584 s each on 16 vCPUs (AMD EPYC).", "HSE06 single point with a search for lower states in our DFT code, 6 runs (283 to 284 atoms): 33 to 45 s each on one H100.", "HSE06 relaxation in our DFT code, 8 runs (283 to 284 atoms): 15 to 36 s each on one H100.", "HISS single point with a search for lower states in our DFT code, 4 runs (283 to 284 atoms): 47 to 76 s each on one H100.", "HISS single point with a search for lower states in our DFT code (283 atoms): 56 s on one H200.", "TASK single point with a search for lower states in our DFT code, 4 runs (283 to 284 atoms): 11 to 16 s each on one H100.", "TASK single point with a search for lower states in our DFT code (283 atoms): 86 s on 16 vCPUs (AMD EPYC).", "r²SCAN displacements of hydrogen in our DFT code (284 atoms): 505 s on 16 vCPUs (AMD EPYC 9755).", "HSE06 relaxation in our DFT code (284 atoms): 21 s on one H200.", "HSE06 single point with a search for lower states in our DFT code, 2 runs (284 atoms): 29 to 39 s each on one H200."]}